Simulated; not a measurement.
{"formula": "Ti4HgCdN2", "space_group": "P-6m2", "property": "optical response and colour of a metal", "method": {"name": "r²SCAN", "program": "dft", "known_error": "In our tests on 21 metals, its reflectance near 633 nm missed the measured one by 4 percentage points in the median, but by 19 to 28 in copper, TiN and AuAl₂, and in an earlier test by 38 in VN."}, "notes": ["The spectrum is that of independent particles, without local fields or spin–orbit coupling. The free electrons' damping isn't calculated, but taken as 0.1 eV. The transitions between bands are smeared by 0.1 eV, and their lifetimes, which would smooth peaks and dips, are left out.", "A reflectance is a flat surface's at normal incidence, and the colour is that of its mirror reflection in daylight. They and ε are means over polarisations. The film is free-standing and has that mean ε, and the sunlight is AM1.5G. The sphere is far smaller than the wavelength, and a value for a range is a mean over photon energy.", "The lowest plasmon is taken as the first energy at which ε₁ rises through zero with an ε₂ under 2, or under 5 if that zero is sharp. The strongest peak of energy loss can lie far higher. Over 8 eV ε₁ often grazes zero, so the plasmon can be many eV wide, and another zero could have counted. Its energy hasn't been tested against measurement."], "values": {"unscreened_plasma_energy_of_free_electrons_eV": 3.93, "least_unscreened_plasma_energy_over_polarisations_eV": 3.28, "polarisation_of_plasmon_and_onset": "across c", "lowest_plasmon_eV": 14.18, "interband_onset_eV": null, "reflectance_percent": {"450 nm": 49, "550 nm": 53, "633 nm": 53, "650 nm": 54}, "permittivity_at_633_nm": {"ε1": 1.9, "ε2": 21}, "interband_ε2": {"0.5 eV": 20, "0.75 eV": 21, "1 eV": 33, "1.25 eV": 27, "1.5 eV": 22, "2 eV": 20, "3 eV": 15, "5 eV": 11}, "colour_CIELAB": {"L*": 78, "a*": -3, "b*": 3, "C*": 4}, "sunlight_absorbed_by_an_opaque_piece_percent": 46, "daylight_through_a_10_nm_film_percent": 22, "width_of_hyperbolic_range_eV": 0.0, "absorption_of_a_small_sphere_in_water_um2_per_um3": {"400 to 700 nm": 15, "700 to 1350 nm": 4.9}, "mean_interband_ε2_from_800_to_2500_nm": 25}, "structure": {"cell": {"a": 3.071, "c": 13.929}, "sites": [["Ti", "2g", 0, 0, 0.3253], ["Ti", "2h", "1/3", "2/3", 0.1697], ["Hg", "1a", 0, 0, 0], ["Cd", "1d", "1/3", "2/3", 0.5], ["N", "2i", "2/3", "1/3", 0.2475]], "relaxed_in": "r²SCAN", "starting_structure": "a calculated one from the Open Quantum Materials Database"}, "ground_state": {"method": "r²SCAN", "program": "dft", "energy_above_hull_meV_per_atom": 0, "magnetic_order": "none"}, "notes_on_the_results": {"notes": ["The free electrons' plasma energy is 3.93 eV (4.2 across c and 3.3 along c). The plasmon is given for light polarised across c, where the crystal conducts best. That polarisation's ε₁ first rises through zero at 0.72 eV, but with an ε₂ of 32 that is too damped to count as a plasmon. The lowest zero that is sharp, or has little loss, is the plasmon at 14.18 eV. By axis, the lowest plasmons are: none under 8 eV (a zero at 0.72 eV is too damped) across c and 6.23 eV (a zero at 0.60 eV is too damped) along c.", "Up to 8 eV, the mean ε₂ of the transitions between bands has local peaks of 33 at 1.0 eV and 13 at 4.7 eV. For light polarised across c, the ε₂ of the transitions between bands is already over 1 at 0.3 eV, the lowest energy that is looked at, so no onset is given. A clear window, in which it stays under 1 just above the plasmon, is looked for only where the plasmon lies under 5 eV.", "Between 0.5 and 5 eV, a small sphere of it in water absorbs with its most prominent peak at 3.60 eV, where its cross-section for each volume is 43 μm² per μm³ and ε is −1.4 + 7.8i for the polarisation that absorbs most. The sphere's plasmon needs ε₁ near −3.5 and a small ε₂.", "From 3.27 eV to 3.73 eV, ε₁ is negative for one polarisation and positive for another, and that is the widest of several such stretches. But to count as hyperbolic it has to be larger in size than ε₂ in both, and no such range is 0.05 eV wide. Within that stretch it comes nearest at 3.57 eV, where ε is −1.7 + 7.9i across c and 1.4 + 6.7i along c."]}, "run_times": {"this_property": ["r²SCAN single point with independent-particle optics (8 atoms, 784 k-points, 106 bands, k·p interpolation between the k-points): 2.7 min on 4 vCPUs (Intel Xeon)."]}}